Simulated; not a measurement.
{"formula": "Rb3Mn2I8", "space_group": "R-3m", "property": "band gap", "method": {"name": "HSE06, without phonons or spin–orbit coupling", "program": "dft", "known_error": "In our tests HSE06 and r²SCAN disagreed on which magnets are half-metals, as on Co₂MnSi and Co₂FeSi, and we have no test of one spin's gap against measurement."}, "notes": ["HSE06 exaggerates a metal's splitting of the spins, and can make a half-metal of one that really has no such gap, or no moments.", "The calculation keeps the crystal's symmetry, so it could miss a gap that needs orbitals or charges to order, or atoms to pair.", "The remaining notes are on the crystal's structure and ground state.", "r²SCAN+U+rVV10 can choose the wrong magnetic order, or give one to a crystal that really has none."], "caution": "The crystal's structure or ground state is in some doubt; see the notes after the results.", "values": {"band_gap_eV": 0.0, "gap_of_one_spin_eV": 4.37, "sizes_of_the_largest_moments_within_atomic_spheres_μB": {"Mn": 4.39}}, "structure": {"cell": {"a": 7.993, "c": 30.968}, "sites": [["Rb", "3a", 0, 0, 0], ["Rb", "6c", 0, 0, 0.2037], ["Mn", "6c", 0, 0, 0.4019], ["I", "6c", 0, 0, 0.3165], ["I", "18h", 0.1584, 0.8416, 0.1043]], "relaxed_in": "r²SCAN+U+rVV10 (U = 1.7 eV on Mn)", "starting_structure": "a calculated one from the Alexandria database"}, "ground_state": {"method": "r²SCAN+U+rVV10", "program": "dft", "energy_above_hull_meV_per_atom": 82, "band_gap_eV": 0.0, "band_gap_with_spin_orbit_eV": 0.0, "magnetic_order": "ferromagnetic", "kind_of_order_is_decided_in_this_method": false}, "notes_on_the_results": {"notes": ["It is a half-metal in HSE06: the minority spin has a gap of 4.37 eV, with the Fermi level about 0.5 eV above the gap's lower edge.", "In r²SCAN+U+rVV10 it is a half-metal too.", "The remaining notes are on the crystal's structure and ground state.", "The magnetic order is undecided, since the lowest states are too close to rank with confidence.", "The crystal comes out as a metal with its U, which suits insulators: a U favours moments, and an order of charges or orbitals that would open a gap can be missed.", "Spin–orbit coupling takes the ground state's density of states at the Fermi level from 0.53 to 0.41 per eV per atom."]}, "run_times": {"this_property": ["HSE06 single point with band energies, 2 runs (13 atoms, 36 k-points, bands at 6 k-points, spin-polarised): 94 s to 2.1 min each on 32 vCPUs (Intel Xeon).", "PBEsol+U single point, 2 runs (13 atoms, 2×2×2 k-mesh, spin-polarised): 12 to 13 s each on 4 vCPUs (Intel Xeon).", "PBEsol+U search for the lowest filling of the orbitals (13 atoms, 2×2×2 k-mesh, spin-polarised, light settings): 34 s on 4 vCPUs (Intel Xeon).", "Together these used 2.0 vCPU-hours."]}}